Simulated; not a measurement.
{"material": "amorphous SiO₂/largely crystalline HfO₂ with an oxide layer of 75% Ac and 25% Ce", "family": "dipole layers between amorphous silica and largely crystalline hafnia", "design": {"dopant": "Ac", "codopant": "Ce", "share": 25}, "added_cations_1e14_per_cm2": {"Ac": 5.44, "Ce": 1.81}, "method": "Learned potentials made this structure. NEP89 quenched the two films, and PET-MAD relaxed them, and then, with every mass set to 25 u, melted the middle of the stack at 5000 K, held it at 3200 K for 4.5 ps, cooled it to 1400 K in 9 ps and then to 100 K, and relaxed it. r²SCAN at 500 eV (PAW, Γ point, dipole correction) then relaxed it for up to 12 steps, towards 0.12 eV/Å. Atoms tagged 0 stayed where the potentials put them, and those tagged 2 moved as one body. The undoped stacks' and crystalline oxides' values were calculated beforehand in the DFT code, with the same PAW files. A threshold shift is the vacuum step of a blank, which is the same stack with a layer of HfO₂, less this stack's.", "check_against_measurements": "This method missed its check: for six elements, differences between mean shifts were 0.32 V off, where 0.25 was allowed and predicting no change gives 0.44. That supports a large change's direction, and not its size. The other quantities are unchecked. No measured shift was compared for Ac. No measured shift was compared for Ce.", "limits": "There is no silicon channel, gate metal or fixed charge, and the layer was put at the interface by hand. The potentials have no explicit long-range electrostatics. PET-MAD's energies favour large dipoles more than r²SCAN's do, so it probably exaggerates differences between layers. The slab's free faces can set its gap. The melt's height is fixed by an assumed volume for each oxide, which the added thickness mostly repeats.", "note": "This is one small glass. Its step scatters from glass to glass by 0.6 to 1.2 V, depending on the layer, so only the mean of many is a prediction. A state's shares are as the DFT code divides it among the atoms, and another division would give other shares.", "zero_of_the_shifts": "The blank only adds HfO₂ to HfO₂, which should shift nothing, yet its vacuum step lies 0.26 ± 0.05 V from that of the stack with no layer, for an unknown cause. So the zero of these shifts is unsure by about that much, and those from the blank were mostly more negative than the measured ones.", "threshold_shift_of_all_cells_V": {"mean": -0.518, "standard_error": 0.067, "cells": 126, "mean_from_the_stack_with_no_layer": -0.249}, "r2SCAN": {"vacuum_step_hafnia_less_silica_eV": -0.16, "slab_gap_eV": 1.127, "highest_filled_state_shares": {"Si": 0.0, "O": 0.95, "Hf": 0.05, "Ac": 0.0, "Ce": 0.0}, "lowest_empty_state_shares": {"Si": 0.0, "O": 0.04, "Hf": 0.0, "Ac": 0.0, "Ce": 0.96}, "threshold_shift_V": -0.236, "largest_force_left_eV_per_angstrom": 0.169, "dopants": {"Ac": {"effective_coordination_number": 6.08, "oxygen_bond_angstrom": 2.559, "share_of_its_oxygens_on_Si": 0.5, "share_of_its_oxygens_on_Hf": 0.5}, "Ce": {"effective_coordination_number": 4.19, "oxygen_bond_angstrom": 2.201, "share_of_its_oxygens_on_Si": 0.5, "share_of_its_oxygens_on_Hf": 0.4}}, "Si_O_Si_bridges": 39, "oxygens_on_one_Si": 18, "O_O_bonds": 0}, "structure_from_the_learned_potentials": {"cell_angstrom": [10.5, 10.5, 31.0], "elements": "Si O O Si Si Si Si O O Si Si O Si O O O O O O Si O O Si O O O O Si O Si O Si O O O O O O Si O O O Si O Si O Si Si O Si O Si Si O O Si O O O O O O O Si O Si O O O O O O O O O O Hf O O O O O O Hf Hf O Hf Hf Hf Hf O Hf O O Hf Hf Hf O O O O O O Hf Hf O O O O O O O Hf O O Hf O O O O O Hf O Hf O O O O O O O Hf O Hf O Hf Hf O O O Hf O Hf Hf O O O Ac Ce O O O Ac O O O Ce Ac Ac O O Ac O O Ac", "tags": "111001111100101010001101100110101000101010111000011100101001101101110101111211211211111112111211211121221121112122111221211122121221121121112211111111111111111111111", "positions_angstrom": [[2.173, 8.347, 12.312], [4.864, 5.667, 12.785], [5.773, 9.949, 15.158], [3.596, 3.694, 6.722], [5.059, 10.08, 8.542], [10.469, 4.368, 13.471], [4.227, 3.16, 15.008], [1.02, 0.808, 12.192], [3.713, 1.836, 15.82], [0.948, 7.129, 14.695], [6.963, 6.134, 8.31], [6.933, 4.547, 8.6], [0.238, 10.201, 11.25], [4.485, 0.013, 5.332], [8.985, 4.215, 14.092], [4.47, 0.942, 7.846], [2.583, 6.802, 12.068], [0.477, 1.61, 7.989], [4.698, 9.013, 7.394], [1.615, 8.083, 7.181], [6.376, 8.256, 12.006], [10.106, 5.855, 9.496], [4.222, 6.594, 6.675], [0.684, 5.638, 14.153], [8.586, 3.831, 10.515], [10.227, 4.294, 7.331], [6.672, 10.283, 8.709], [3.86, 5.914, 11.545], [7.044, 1.077, 12.403], [5.058, 1.201, 6.329], [0.843, 4.291, 17.12], [3.952, 9.093, 5.93], [10.176, 0.147, 9.836], [4.401, 7.62, 5.394], [2.312, 8.982, 5.972], [0.42, 6.954, 7.109], [0.117, 4.585, 11.868], [8.428, 6.353, 7.607], [3.043, 3.512, 9.619], [5.656, 6.439, 7.417], [3.264, 4.425, 15.299], [4.059, 3.789, 8.27], [8.372, 0.379, 12.868], [9.315, 9.832, 11.987], [7.33, 3.311, 9.588], [4.502, 2.638, 5.878], [7.608, 0.792, 7.81], [0.862, 3.185, 7.806], [8.03, 2.126, 8.681], [5.779, 7.946, 10.535], [10.245, 0.074, 17.462], [9.518, 5.129, 10.813], [9.959, 5.845, 7.848], [2.048, 3.235, 6.706], [10.069, 7.578, 15.413], [10.395, 0.1, 8.243], [6.877, 7.286, 9.507], [1.39, 3.783, 9.233], [3.802, 5.15, 6.074], [4.58, 6.874, 10.47], [3.293, 2.063, 10.256], [8.996, 0.065, 7.381], [4.533, 2.758, 13.447], [7.341, 10.143, 15.44], [0.916, 9.347, 7.982], [0.532, 1.47, 13.602], [6.183, 2.95, 10.654], [4.88, 9.373, 10.021], [6.688, 1.162, 6.494], [3.36, 4.606, 10.778], [2.917, 7.122, 7.59], [7.023, 6.56, 14.478], [1.291, 0.984, 21.286], [1.39, 3.903, 20.959], [9.036, 10.348, 21.062], [6.722, 0.366, 25.668], [8.388, 7.366, 19.852], [1.872, 10.193, 19.204], [8.652, 6.143, 24.028], [7.672, 1.17, 15.863], [6.162, 3.563, 18.703], [9.916, 4.102, 23.287], [0.943, 0.751, 14.973], [3.302, 0.777, 20.184], [9.72, 8.528, 17.222], [5.219, 0.048, 19.547], [10.34, 0.558, 19.54], [5.117, 6.956, 21.205], [0.191, 2.475, 22.361], [5.25, 5.943, 24.538], [10.054, 8.621, 19.274], [5.55, 2.409, 22.774], [1.116, 8.157, 21.347], [3.563, 9.534, 24.496], [6.968, 10.41, 20.773], [10.304, 6.074, 22.616], [7.589, 7.721, 23.322], [3.814, 10.409, 21.832], [3.607, 2.155, 18.692], [8.14, 1.164, 18.918], [6.635, 4.944, 25.512], [1.292, 8.988, 11.098], [0.355, 7.644, 23.792], [5.482, 9.985, 24.478], [1.676, 7.998, 19.496], [6.567, 8.521, 21.619], [7.396, 2.809, 23.578], [6.253, 6.162, 22.717], [6.44, 6.585, 19.504], [3.828, 7.578, 22.452], [1.974, 2.606, 23.413], [9.061, 7.671, 21.858], [2.727, 0.678, 23.24], [6.048, 8.013, 24.648], [8.112, 9.766, 14.044], [7.895, 2.898, 19.696], [3.965, 5.001, 17.949], [6.368, 0.398, 22.861], [4.608, 4.23, 23.515], [7.219, 9.028, 19.186], [3.496, 6.674, 25.04], [2.864, 4.232, 22.4], [1.344, 8.491, 17.351], [4.357, 3.833, 19.46], [8.531, 9.4, 23.939], [9.875, 0.934, 23.383], [0.476, 2.253, 18.657], [8.887, 2.53, 25.617], [3.948, 2.589, 21.314], [1.823, 5.769, 23.006], [4.443, 1.42, 24.064], [0.272, 4.367, 19.262], [8.735, 6.861, 17.93], [8.165, 1.058, 24.499], [1.486, 6.061, 18.855], [10.217, 9.369, 22.658], [8.289, 4.185, 24.713], [9.565, 2.7, 20.715], [4.098, 9.814, 17.32], [6.588, 2.059, 20.999], [2.446, 7.802, 23.796], [1.441, 9.733, 23.544], [5.324, 8.567, 18.431], [2.407, 5.397, 16.819], [5.755, 3.591, 15.568], [7.916, 9.098, 16.498], [9.395, 1.484, 13.478], [6.819, 5.528, 17.052], [8.397, 7.513, 13.29], [5.362, 7.377, 16.833], [1.048, 8.231, 13.503], [3.868, 7.914, 19.619], [9.794, 2.38, 16.476], [9.606, 5.639, 20.486], [2.358, 7.027, 15.496], [8.848, 3.979, 18.24], [2.128, 10.454, 16.836], [4.606, 0.979, 11.817], [4.809, 7.772, 14.428], [0.871, 3.042, 13.829], [3.426, 9.232, 12.791], [5.589, 1.403, 17.223], [8.541, 6.098, 11.702], [4.088, 5.187, 20.932], [6.716, 3.985, 12.97]]}, "structure_after_r2SCAN": {"cell_angstrom": [10.5, 10.5, 31.0], "elements": "Si O O Si Si Si Si O O Si Si O Si O O O O O O Si O O Si O O O O Si O Si O Si O O O O O O Si O O O Si O Si O Si Si O Si O Si Si O O Si O O O O O O O Si O Si O O O O O O O O O O Hf O O O O O O Hf Hf O Hf Hf Hf Hf O Hf O O Hf Hf Hf O O O O O O Hf Hf O O O O O O O Hf O O Hf O O O O O Hf O Hf O O O O O O O Hf O Hf O Hf Hf O O O Hf O Hf Hf O O O Ac Ce O O O Ac O O O Ce Ac Ac O O Ac O O Ac", "tags": "111001111100101010001101100110101000101010111000011100101001101101110101111211211211111112111211211121221121112122111221211122121221121121112211111111111111111111111", "positions_angstrom": [[1.691, 8.043, 12.27], [4.642, 5.559, 12.788], [5.229, 9.737, 14.953], [3.596, 3.694, 6.722], [5.059, 10.08, 8.542], [10.086, 4.292, 13.419], [3.583, 2.874, 15.033], [0.58, 0.546, 12.276], [3.026, 1.522, 15.789], [0.422, 6.93, 14.722], [6.963, 6.134, 8.31], [6.933, 4.547, 8.6], [-0.167, 10.003, 11.233], [4.485, 0.013, 5.332], [8.497, 4.332, 13.682], [4.47, 0.942, 7.846], [2.338, 6.596, 11.987], [0.477, 1.61, 7.989], [4.698, 9.013, 7.394], [1.615, 8.083, 7.181], [6.154, 8.086, 12.015], [10.209, 5.941, 9.47], [4.222, 6.594, 6.675], [0.231, 5.339, 14.486], [8.772, 3.897, 10.353], [10.227, 4.294, 7.331], [6.672, 10.283, 8.709], [3.703, 5.815, 11.506], [6.432, 0.749, 12.335], [5.058, 1.201, 6.329], [0.163, 4.036, 17.169], [3.952, 9.093, 5.93], [10.068, 0.138, 9.811], [4.401, 7.62, 5.394], [2.312, 8.982, 5.972], [0.42, 6.954, 7.109], [0.075, 4.755, 11.943], [8.428, 6.353, 7.607], [3.026, 3.417, 9.586], [5.656, 6.439, 7.417], [2.6, 4.129, 15.308], [4.059, 3.789, 8.27], [7.83, 0.118, 12.717], [8.825, 9.679, 11.79], [7.434, 3.357, 9.588], [4.502, 2.638, 5.878], [7.608, 0.792, 7.81], [0.862, 3.185, 7.806], [8.03, 2.126, 8.681], [5.621, 7.872, 10.5], [9.627, -0.114, 17.428], [9.557, 5.234, 10.77], [9.959, 5.845, 7.848], [2.048, 3.235, 6.706], [9.525, 7.448, 15.352], [10.395, 0.1, 8.243], [6.77, 7.26, 9.515], [1.39, 3.783, 9.233], [3.802, 5.15, 6.074], [4.392, 6.834, 10.451], [3.202, 1.931, 10.168], [8.996, 0.065, 7.381], [3.933, 2.508, 13.476], [6.784, 9.976, 15.268], [0.916, 9.347, 7.982], [-0.084, 1.281, 13.58], [6.338, 3.049, 10.701], [4.814, 9.337, 10.004], [6.688, 1.162, 6.494], [3.368, 4.453, 10.771], [2.917, 7.122, 7.59], [6.571, 6.392, 14.598], [0.484, 0.755, 21.265], [0.641, 3.696, 20.933], [8.245, 10.148, 21.029], [5.922, 0.154, 25.649], [7.699, 7.194, 19.808], [1.189, 9.982, 19.183], [7.852, 5.93, 24.009], [7.04, 1.026, 15.659], [5.395, 3.344, 18.742], [9.116, 3.89, 23.267], [0.242, 0.575, 14.984], [2.599, 0.564, 20.162], [9.052, 8.348, 17.172], [4.47, -0.19, 19.538], [9.622, 0.327, 19.544], [4.34, 6.709, 21.197], [-0.607, 2.262, 22.358], [4.45, 5.73, 24.518], [9.341, 8.491, 19.234], [4.752, 2.192, 22.75], [0.337, 7.952, 21.325], [2.763, 9.321, 24.477], [6.182, 10.175, 20.806], [9.503, 5.862, 22.604], [6.789, 7.508, 23.302], [3.034, 10.194, 21.83], [2.887, 1.892, 18.621], [7.461, 1.03, 18.775], [5.835, 4.731, 25.492], [0.854, 8.754, 11.068], [-0.445, 7.431, 23.772], [4.682, 9.772, 24.458], [0.964, 7.791, 19.499], [5.726, 8.326, 21.632], [6.596, 2.596, 23.559], [5.472, 5.931, 22.701], [5.72, 6.43, 19.506], [3.038, 7.33, 22.433], [1.174, 2.393, 23.393], [8.26, 7.482, 21.841], [1.927, 0.465, 23.221], [5.248, 7.8, 24.629], [7.688, 9.535, 13.955], [7.144, 2.676, 19.686], [3.19, 4.814, 17.938], [5.568, 0.186, 22.841], [3.808, 4.017, 23.495], [6.508, 8.846, 19.182], [2.696, 6.461, 25.02], [2.072, 4.029, 22.38], [0.681, 8.32, 17.332], [3.559, 3.598, 19.402], [7.731, 9.187, 23.92], [9.075, 0.722, 23.364], [-0.244, 2.044, 18.709], [8.087, 2.317, 25.598], [3.178, 2.358, 21.282], [1.023, 5.556, 22.986], [3.643, 1.207, 24.045], [-0.467, 4.18, 19.254], [8.062, 6.701, 17.898], [7.364, 0.846, 24.479], [0.715, 5.895, 18.835], [9.421, 9.165, 22.648], [7.489, 3.973, 24.694], [8.792, 2.529, 20.718], [3.439, 9.55, 17.238], [5.845, 1.813, 20.987], [1.646, 7.589, 23.776], [0.641, 9.52, 23.525], [4.628, 8.308, 18.461], [1.685, 5.152, 16.74], [5.068, 3.271, 15.687], [7.308, 9.01, 16.433], [8.798, 1.319, 13.28], [6.145, 5.24, 17.127], [7.872, 7.172, 13.294], [4.755, 7.155, 16.867], [0.481, 7.773, 13.344], [3.118, 7.691, 19.614], [9.12, 2.142, 16.545], [8.872, 5.466, 20.49], [1.828, 6.918, 15.524], [8.106, 3.815, 18.261], [1.484, 10.261, 16.842], [3.934, 0.601, 11.969], [4.252, 7.524, 14.503], [0.266, 2.85, 13.764], [2.84, 8.994, 12.877], [4.985, 1.109, 17.196], [8.545, 6.283, 11.516], [3.33, 4.942, 20.904], [6.22, 3.523, 12.986]]}, "run_times": ["melt and quench of 2 cells with the learned potential PET-MAD, 64 runs (165 atoms): 2,107 to 7,137 s each on 4 vCPUs (AMD EPYC, Intel Xeon).", "r²SCAN relaxation, 128 runs (165 atoms): 450 to 18,720 s each on 16 vCPUs (AMD EPYC, Intel Xeon).", "HSE06 single point, 4 runs (165 atoms): 809 to 3,202 s each on 16 vCPUs (AMD EPYC, Intel Xeon)."]}